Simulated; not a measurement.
{"formula": "Rb3MnSc3S8", "space_group": "R-3m", "property": "band gap", "method": {"name": "HSE06, without phonons or spin–orbit coupling", "program": "dft", "known_error": "In our tests on 44 magnetic insulators of 3d metals, HSE06 missed the measured gap, mostly an edge of absorption, by 0.7 eV on average, and was usually too wide."}, "notes": ["Whether the gap is direct is judged in the zone of the magnetic cell, which is twice as large as the crystal's primitive cell and folds its bands.", "The remaining notes are on the crystal's structure and ground state.", "r²SCAN+rVV10 can choose the wrong magnetic order, or give one to a crystal that really has none."], "values": {"band_gap_eV": 1.09, "gap_type": "indirect", "least_direct_gap_eV": 1.18}, "structure": {"cell": {"a": 7.427, "c": 23.107}, "sites": [["Rb", "9d", 0.5, 0, 0.5], ["Mn", "3a", 0, 0, 0], ["Sc", "9e", 0.5, 0, 0], ["S", "6c", 0, 0, 0.2719], ["S", "18h", 0.1567, 0.8433, 0.0584]], "relaxed_in": "r²SCAN+rVV10", "starting_structure": "a calculated one from the Alexandria database"}, "ground_state": {"method": "r²SCAN+rVV10", "program": "dft", "energy_above_hull_meV_per_atom": 34, "band_gap_eV": 0.69, "magnetic_order": "antiferromagnetic"}, "run_times": {"this_property": ["HSE06 single point with band energies, 2 runs (30 atoms, 12 k-points, bands at 6 k-points, spin-polarised): 1.9 to 2.4 min each on 32 vCPUs (Intel Xeon).", "PBEsol+U single point, 6 runs (30 atoms, 6 k-points, spin-polarised): 34 to 68 s each on 4 vCPUs (Intel Xeon), summing to 4.6 min.", "PBEsol+U search for the lowest filling of the orbitals (30 atoms, 6 k-points, spin-polarised, light settings): 35 s on 4 vCPUs (Intel Xeon).", "Together these used 2.7 vCPU-hours."]}}